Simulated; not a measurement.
{"formula": "MoRu6Al5", "space_group": "Immm", "property": "surface energy and work function", "of": {"face": "(0 1 1)", "terminations": ["Al, with Ru at 0.45 Å, Al at 0.91 Å, Ru at 1.34 Å, Al at 1.82 Å, Ru at 2.26 Å and Mo at 2.72 Å beneath it as cut", "Ru, with Al at 0.47 Å, Ru at 0.90 Å, Al at 1.37 Å, Ru at 1.81 Å and Mo at 2.27 Å beneath it as cut"]}, "method": {"name": "r²SCAN on a slab", "program": "dft", "known_error": "In our r²SCAN tests, work functions were 0.2 eV too low on average and up to 0.7 (37 faces of 16 crystals), and five elements' mean surface energies within 21% of measurement; compounds' are untested."}, "notes": ["The surface stress is rough: in our test on one face of a metal, it went from 0.8 to 1.9 N/m with the mesh and the thickness.", "The cut breaks 40.2 Ru–Al (2.59 to 2.60 Å), 16.7 Ru–Ru (2.97 to 3.00 Å), 13.4 Al–Al (3.00 to 3.01 Å) and 3.3 Mo–Al (3.00 Å) bonds per nm², for the two new faces together.", "The slab's two sides differ, so its energy and stress are their means, and any pair of numbers is in the order of the terminations.", "The slab is bare and stoichiometric. A learned potential (PET-OMat) chose its cut and starting positions, from which r²SCAN relaxed it, with its middle held. A reconstruction may have been missed, and no other thickness was tried."], "values": {"mean_surface_energy_J_per_m2": 2.84, "work_function_eV": [4.2, 4.11], "mean_tensile_surface_stress_averaged_over_directions_N_per_m": 1.8, "outer_atoms_move_out_from_slab_middle_A": [{"Al": -0.1}, {"Ru": -0.17}]}, "structure": {"cell": {"a": 4.251, "b": 6.004, "c": 12.714}, "sites": [["Mo", "2a", 0, 0, 0], ["Ru", "4h", 0, 0.2471, 0.5], ["Ru", "8l", 0, 0.2511, 0.1667], ["Al", "2d", 0.5, 0, 0.5], ["Al", "4i", 0, 0, 0.3321], ["Al", "4j", 0.5, 0, 0.1656]], "relaxed_in": "r²SCAN", "starting_structure": "a calculated one from the Alexandria database", "slab": {"atoms": 24, "thickness_A": 10.9, "surface_cell": {"a": 4.25, "b": 7.34, "gamma": 73.2}}}, "ground_state": {"method": "r²SCAN", "program": "dft", "energy_above_hull_meV_per_atom": 0, "magnetic_order": "none"}, "notes_on_the_results": {"notes": ["Another cut of this face gives 2.84 J/m², as the mean of its two sides.", "Another cut of this face gives 2.84 J/m²."]}, "run_times": {"this_property": ["The learned potential PET-OMat, first guess at the structure, which DFT may not use (12 atoms): 14 s on 4 vCPUs (Intel Xeon).", "The learned potential PET-OMat, screening and relaxations of candidate slabs, 3 runs (at most 112 atoms): from 21 s (1 face) to 3.4 min (15 faces) on 16 vCPUs, summing to 4.4 min.", "r²SCAN relaxation in a fixed cell, 5 runs (cell with vacuum): from 26 s (24 atoms, 54 k-points, 4 steps) to 98 s (48 atoms, 27 k-points, 6 steps) on 16 vCPUs, summing to 5.8 min.", "r²SCAN single point, 10 runs: from 10 s (24 atoms, 117 k-points, cell with vacuum) to 3.1 min (48 atoms, 56 k-points, cell with vacuum) on 16 vCPUs, summing to 10 min.", "Together these used 5.5 vCPU-hours.", "These runs were for 5 cuts of its faces together."]}}